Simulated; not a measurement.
{"formula": "Zr5NiSb3", "space_group": "P6_3/mcm", "property": "vacancy", "of": {"defect": "Ni vacancy", "charge": 0}, "method": {"name": "r²SCAN supercell, relaxed in a fixed cell", "program": "dft", "known_error": "In 25 pure metals the vacancy's energy was 0.3 eV from the measured one on average and up to 1.1 eV off; no alloy or metallic compound was checked, and of magnetic compounds only two oxides, whose O vacancies were 0.3 and 0.9 eV too high."}, "notes": ["It is in a supercell of 54 atoms that repeats every 10.4 Å.", "In the compound the chemical potential of Ni is at most its element's, and wherever it is lower, the vacancy costs less by as much.", "The values leave out spin–orbit coupling."], "values": {"formation_energy_with_its_atom_put_in_its_element_eV": 0.8, "the_same_with_no_atom_moved_eV": 0.99, "element_as": "ferromagnetic fcc Ni (space group Fm-3m)", "change_of_net_moment_muB": 0.0}, "structure": {"cell": {"a": 8.613, "c": 5.785}, "sites": [["Zr", "4d", "1/3", "2/3", 0], ["Zr", "6g", 0.2553, 0, 0.25], ["Ni", "2b", 0, 0, 0], ["Sb", "6g", 0.6115, 0, 0.25]], "relaxed_in": "r²SCAN", "starting_structure": "a calculated one from the Materials Project"}, "ground_state": {"method": "r²SCAN", "program": "dft", "energy_above_hull_meV_per_atom": 0, "magnetic_order": "none"}, "notes_on_the_results": {"notes": ["Relaxing moves the nearest atoms: 6 Zr by 0.05 Å inwards; 2 Ni by 0.19 Å outwards.", "A learned potential (PET-OMat) gave DFT its first guess, and found no other low minimum by pushing the atoms around this vacancy."]}, "run_times": {"this_property": ["The learned potential PET-OMat, relaxations of a supercell with a vacancy (53 atoms, 1 defect position): 28 s on 16 vCPUs (AMD EPYC).", "r²SCAN relaxation in a fixed cell, 2 runs (3×3×3 k-mesh): 30 s (54 atoms, 4 steps) and 36 s (53 atoms, 5 steps) on 16 vCPUs (AMD EPYC).", "r²SCAN single point, 5 runs: from 19 s (53 atoms, 3×3×3 k-mesh) to 64 s (53 atoms, 128 k-points) on 16 vCPUs (AMD EPYC), summing to 3.5 min.", "r²SCAN single point (18 atoms, 81 k-points): 15 s on 4 vCPUs (AMD EPYC).", "Together these used 81 vCPU-minutes.", "Its runs, timed or not, include those on the perfect crystal, but not any shared ones behind its element's energy."]}}